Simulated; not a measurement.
{"series": "on amorphous SiO₂ with 4.1 OH per nm²: first TiL₄ binds at O–H and loses L as HL; and in this step the grafted group loses L as HL to another O–H", "what_changes": "the ligand L", "about": "These values are gathered from the members' own records, and the series may have further members that aren't given here. A pair of members is compared in the methods that have both. The methods disagree on it if two put it in opposite orders, each by more than any stated margin, and it's otherwise too close to tell if one is within that margin. Signs are counted likewise. A percentage is null where the mean size is within the margin. Agreement between methods doesn't show that they're right.", "quantities": [{"quantity": "the barrier from the lowest earlier minimum on the surface to the saddle, in eV", "methods_and_checks": ["Plane-wave PAW DFT on slabs in the DFT code, with no zero-point terms. A learned potential proposed the structures, r²SCAN+rVV10 converged them, and any other method is a single point on those. This sort of step missed our check against measurements. Against 4 measured apparent activation energies, of silanes with silica's OH and of water with Al–CH₃, with zero-point terms added, r²SCAN+rVV10 was off by 0.27 eV on average (31% of their mean size), and too low in 2. On the same structures the error was 0.26 eV (30%) in HSE06-D3(BJ), 0.28 eV (33%) in rev-vdW-DF2, 0.48 eV (56%) in RPBE. Of 5 differences over 0.3 eV between those cases, r²SCAN+rVV10 had the right sign in 3, and was off by 0.45 eV (55%) on average. One reference was measured in supercritical CO₂, and one is our slope through two measured rates. No barrier of a metal precursor, or on a nitride, was checked. As a rough test of energies, one molecule's ligand exchanges in r²SCAN+rVV10 released this share of a whole cycle's measured heat, which includes the film's condensation: 72% for Al₂O₃. RPBE has no dispersion term, so can put a state that dispersion binds, as it does a large adsorbed molecule, far too high. The methods' agreement is therefore also counted without it. A value “on a cluster” is a hybrid's on the slab, corrected to the named method on a cluster that is cut from it, and so isn't independent of that hybrid's."], "members": [{"member": "Br", "note": "Its first exchange was kept to paired silanols, and so may be at another site than that exchange's own record has. It lies at whichever site of one amorphous patch its own search chose, so a difference from another member can be that of their sites.", "r²SCAN+rVV10": 0.59, "CCSD(T) on a cluster": 0.71, "HSE06-D3(BJ)": 0.64, "rev-vdW-DF2": 0.58, "RPBE": 0.5, "ωB97M-V": 0.73}, {"member": "I", "note": "Its first exchange was kept to paired silanols, and so may be at another site than that exchange's own record has. It lies at whichever site of one amorphous patch its own search chose, so a difference from another member can be that of their sites.", "r²SCAN+rVV10": 0.48, "CCSD(T) on a cluster": 0.6, "HSE06-D3(BJ)": 0.52, "rev-vdW-DF2": 0.45, "RPBE": 0.36, "ωB97M-V": 0.61}], "agreement": {"margin": 0.03, "all methods but CCSD(T) on a cluster and RPBE": {"on_each_member's_sign": {"agree": 2, "disagree": 0}, "on_each_pair's_order": {"agree": 1, "disagree": 0}}, "all methods": {"on_each_member's_sign": {"agree": 2, "disagree": 0}, "on_each_pair's_order": {"agree": 1, "disagree": 0}}, "HSE06-D3(BJ) against r²SCAN+rVV10": {"on_each_member's_sign": {"agree": 2, "disagree": 0}, "on_each_pair's_order": {"agree": 1, "disagree": 0}, "mean_difference": 0.045, "mean_absolute_difference_as_percent_of_the_mean_size": 8.4, "mean_absolute_difference_in_changes_between_members_as_percent_of_their_mean_size": 9.1}, "rev-vdW-DF2 against r²SCAN+rVV10": {"on_each_member's_sign": {"agree": 2, "disagree": 0}, "on_each_pair's_order": {"agree": 1, "disagree": 0}, "mean_difference": -0.02, "mean_absolute_difference_as_percent_of_the_mean_size": 3.7, "mean_absolute_difference_in_changes_between_members_as_percent_of_their_mean_size": 18.2}, "ωB97M-V against r²SCAN+rVV10": {"on_each_member's_sign": {"agree": 2, "disagree": 0}, "on_each_pair's_order": {"agree": 1, "disagree": 0}, "mean_difference": 0.135, "mean_absolute_difference_as_percent_of_the_mean_size": 25.2, "mean_absolute_difference_in_changes_between_members_as_percent_of_their_mean_size": 9.1}, "CCSD(T) on a cluster against r²SCAN+rVV10": {"on_each_member's_sign": {"agree": 2, "disagree": 0}, "on_each_pair's_order": {"agree": 1, "disagree": 0}, "mean_difference": 0.12, "mean_absolute_difference_as_percent_of_the_mean_size": 22.4, "mean_absolute_difference_in_changes_between_members_as_percent_of_their_mean_size": 0.0}, "RPBE against r²SCAN+rVV10": {"on_each_member's_sign": {"agree": 2, "disagree": 0}, "on_each_pair's_order": {"agree": 1, "disagree": 0}, "mean_difference": -0.105, "mean_absolute_difference_as_percent_of_the_mean_size": 19.6, "mean_absolute_difference_in_changes_between_members_as_percent_of_their_mean_size": 27.3}}}, {"quantity": "the largest rise on the whole way from the reactants to the products, any desorption included, in eV", "methods_and_checks": ["Plane-wave PAW DFT on slabs in the DFT code, with no zero-point terms. A learned potential proposed the structures, r²SCAN+rVV10 converged them, and any other method is a single point on those. This sort of step missed our check against measurements. Against 4 measured apparent activation energies, of silanes with silica's OH and of water with Al–CH₃, with zero-point terms added, r²SCAN+rVV10 was off by 0.27 eV on average (31% of their mean size), and too low in 2. On the same structures the error was 0.26 eV (30%) in HSE06-D3(BJ), 0.28 eV (33%) in rev-vdW-DF2, 0.48 eV (56%) in RPBE. Of 5 differences over 0.3 eV between those cases, r²SCAN+rVV10 had the right sign in 3, and was off by 0.45 eV (55%) on average. One reference was measured in supercritical CO₂, and one is our slope through two measured rates. No barrier of a metal precursor, or on a nitride, was checked. As a rough test of energies, one molecule's ligand exchanges in r²SCAN+rVV10 released this share of a whole cycle's measured heat, which includes the film's condensation: 72% for Al₂O₃. RPBE has no dispersion term, so can put a state that dispersion binds, as it does a large adsorbed molecule, far too high. The methods' agreement is therefore also counted without it. A value “on a cluster” is a hybrid's on the slab, corrected to the named method on a cluster that is cut from it, and so isn't independent of that hybrid's."], "members": [{"member": "Br", "note": "Its first exchange was kept to paired silanols, and so may be at another site than that exchange's own record has. It lies at whichever site of one amorphous patch its own search chose, so a difference from another member can be that of their sites.", "r²SCAN+rVV10": 0.59, "CCSD(T) on a cluster": 0.71, "HSE06-D3(BJ)": 0.64, "rev-vdW-DF2": 0.58, "RPBE": 0.5, "ωB97M-V": 0.73}, {"member": "I", "note": "Its first exchange was kept to paired silanols, and so may be at another site than that exchange's own record has. It lies at whichever site of one amorphous patch its own search chose, so a difference from another member can be that of their sites.", "r²SCAN+rVV10": 0.48, "CCSD(T) on a cluster": 0.6, "HSE06-D3(BJ)": 0.52, "rev-vdW-DF2": 0.45, "RPBE": 0.36, "ωB97M-V": 0.61}], "agreement": {"margin": 0.03, "all methods but CCSD(T) on a cluster and RPBE": {"on_each_member's_sign": {"agree": 2, "disagree": 0}, "on_each_pair's_order": {"agree": 1, "disagree": 0}}, "all methods": {"on_each_member's_sign": {"agree": 2, "disagree": 0}, "on_each_pair's_order": {"agree": 1, "disagree": 0}}, "HSE06-D3(BJ) against r²SCAN+rVV10": {"on_each_member's_sign": {"agree": 2, "disagree": 0}, "on_each_pair's_order": {"agree": 1, "disagree": 0}, "mean_difference": 0.045, "mean_absolute_difference_as_percent_of_the_mean_size": 8.4, "mean_absolute_difference_in_changes_between_members_as_percent_of_their_mean_size": 9.1}, "rev-vdW-DF2 against r²SCAN+rVV10": {"on_each_member's_sign": {"agree": 2, "disagree": 0}, "on_each_pair's_order": {"agree": 1, "disagree": 0}, "mean_difference": -0.02, "mean_absolute_difference_as_percent_of_the_mean_size": 3.7, "mean_absolute_difference_in_changes_between_members_as_percent_of_their_mean_size": 18.2}, "ωB97M-V against r²SCAN+rVV10": {"on_each_member's_sign": {"agree": 2, "disagree": 0}, "on_each_pair's_order": {"agree": 1, "disagree": 0}, "mean_difference": 0.135, "mean_absolute_difference_as_percent_of_the_mean_size": 25.2, "mean_absolute_difference_in_changes_between_members_as_percent_of_their_mean_size": 9.1}, "CCSD(T) on a cluster against r²SCAN+rVV10": {"on_each_member's_sign": {"agree": 2, "disagree": 0}, "on_each_pair's_order": {"agree": 1, "disagree": 0}, "mean_difference": 0.12, "mean_absolute_difference_as_percent_of_the_mean_size": 22.4, "mean_absolute_difference_in_changes_between_members_as_percent_of_their_mean_size": 0.0}, "RPBE against r²SCAN+rVV10": {"on_each_member's_sign": {"agree": 2, "disagree": 0}, "on_each_pair's_order": {"agree": 1, "disagree": 0}, "mean_difference": -0.105, "mean_absolute_difference_as_percent_of_the_mean_size": 19.6, "mean_absolute_difference_in_changes_between_members_as_percent_of_their_mean_size": 27.3}}}, {"quantity": "the reaction energy, in eV", "methods_and_checks": ["Plane-wave PAW DFT on slabs in the DFT code, with no zero-point terms. A learned potential proposed the structures, r²SCAN+rVV10 converged them, and any other method is a single point on those. This sort of step missed our check against measurements. Against 4 measured apparent activation energies, of silanes with silica's OH and of water with Al–CH₃, with zero-point terms added, r²SCAN+rVV10 was off by 0.27 eV on average (31% of their mean size), and too low in 2. On the same structures the error was 0.26 eV (30%) in HSE06-D3(BJ), 0.28 eV (33%) in rev-vdW-DF2, 0.48 eV (56%) in RPBE. Of 5 differences over 0.3 eV between those cases, r²SCAN+rVV10 had the right sign in 3, and was off by 0.45 eV (55%) on average. One reference was measured in supercritical CO₂, and one is our slope through two measured rates. No barrier of a metal precursor, or on a nitride, was checked. As a rough test of energies, one molecule's ligand exchanges in r²SCAN+rVV10 released this share of a whole cycle's measured heat, which includes the film's condensation: 72% for Al₂O₃. RPBE has no dispersion term, so can put a state that dispersion binds, as it does a large adsorbed molecule, far too high. The methods' agreement is therefore also counted without it. A value “on a cluster” is a hybrid's on the slab, corrected to the named method on a cluster that is cut from it, and so isn't independent of that hybrid's."], "members": [{"member": "Br", "note": "Its first exchange was kept to paired silanols, and so may be at another site than that exchange's own record has. It lies at whichever site of one amorphous patch its own search chose, so a difference from another member can be that of their sites.", "r²SCAN+rVV10": 0.57, "CCSD(T) on a cluster": 0.49, "HSE06-D3(BJ)": 0.59, "rev-vdW-DF2": 0.44, "RPBE": -0.06, "ωB97M-V": 0.49}, {"member": "I", "note": "Its first exchange was kept to paired silanols, and so may be at another site than that exchange's own record has. It lies at whichever site of one amorphous patch its own search chose, so a difference from another member can be that of their sites.", "r²SCAN+rVV10": 0.44, "CCSD(T) on a cluster": 0.39, "HSE06-D3(BJ)": 0.53, "rev-vdW-DF2": 0.31, "RPBE": -0.25, "ωB97M-V": 0.36}], "agreement": {"margin": 0.03, "all methods but CCSD(T) on a cluster and RPBE": {"on_each_member's_sign": {"agree": 2, "disagree": 0}, "on_each_pair's_order": {"agree": 1, "disagree": 0}}, "all methods": {"on_each_member's_sign": {"agree": 0, "disagree": 2}, "on_each_pair's_order": {"agree": 1, "disagree": 0}}, "HSE06-D3(BJ) against r²SCAN+rVV10": {"on_each_member's_sign": {"agree": 2, "disagree": 0}, "on_each_pair's_order": {"agree": 1, "disagree": 0}, "mean_difference": 0.055, "mean_absolute_difference_as_percent_of_the_mean_size": 10.9, "mean_absolute_difference_in_changes_between_members_as_percent_of_their_mean_size": 53.8}, "rev-vdW-DF2 against r²SCAN+rVV10": {"on_each_member's_sign": {"agree": 2, "disagree": 0}, "on_each_pair's_order": {"agree": 1, "disagree": 0}, "mean_difference": -0.13, "mean_absolute_difference_as_percent_of_the_mean_size": 25.7, "mean_absolute_difference_in_changes_between_members_as_percent_of_their_mean_size": 0.0}, "ωB97M-V against r²SCAN+rVV10": {"on_each_member's_sign": {"agree": 2, "disagree": 0}, "on_each_pair's_order": {"agree": 1, "disagree": 0}, "mean_difference": -0.08, "mean_absolute_difference_as_percent_of_the_mean_size": 15.8, "mean_absolute_difference_in_changes_between_members_as_percent_of_their_mean_size": 0.0}, "CCSD(T) on a cluster against r²SCAN+rVV10": {"on_each_member's_sign": {"agree": 2, "disagree": 0}, "on_each_pair's_order": {"agree": 1, "disagree": 0}, "mean_difference": -0.065, "mean_absolute_difference_as_percent_of_the_mean_size": 12.9, "mean_absolute_difference_in_changes_between_members_as_percent_of_their_mean_size": 23.1}, "RPBE against r²SCAN+rVV10": {"on_each_member's_sign": {"agree": 0, "disagree": 2}, "on_each_pair's_order": {"agree": 1, "disagree": 0}, "mean_difference": -0.66, "mean_absolute_difference_as_percent_of_the_mean_size": 130.7, "mean_absolute_difference_in_changes_between_members_as_percent_of_their_mean_size": 46.2}}}]}